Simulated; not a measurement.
{"material": "MoPt₂Si₃ on GaSb(001)", "family": "metallic compounds on III–V and II–VI semiconductors", "design": {"semiconductor": "GaSb", "face": "(001)", "contact": "MoPt2Si3"}, "name": "MoPt₂Si₃ on GaSb(001)", "semiconductor": "GaSb", "semiconductor_face": "(001)", "contact": "MoPt2Si3", "contact_structure": "relaxed from COD 1563776", "contact_space_group": "Pmc2_1", "spin": "none, so any magnetic order is left out", "terminating_element": null, "segregated_element": null, "method": "Periodic cells of alternating semiconductor and contact, each with two interfaces and its own orientation of the contact, which takes the strain. The learned potential PET-MAD chose each cell's endings and arrangement. Our DFT code then relaxed all but the semiconductor's middle in r²SCAN (PAW, 480 eV). A barrier joins r²SCAN's Fermi level to the bulk's HSE06 band edges through the electrostatic potential in that middle, with spin–orbit coupling in the valence edge. It and the interface energy are means of the cell's two interfaces. The interface energy is against the bulk semiconductor and the strained contact, whose strain energy is the learned potential's, at the chemical potentials given, which are in the middle of any range that is left free, and against the pure element for any added atoms. That with no reservoir has each cell at the potentials that favour it least, of those that the two crystals allow. A relaxation has settled once its forces are under 0.12 eV/Å and the next step promises under 0.03 eV, or once they are under 0.35 eV/Å and two steps have gained under 0.03 eV.", "check_against_measurements": {"summary": "This method failed its comparison with measurements on such contacts. Against 47 published barriers of cleanly laid contacts on III–V crystals, nearly all pure metals and two on an antimony-covered face, it was 0.30 eV off (root mean square), and 0.19 eV too low on average. The difference between two contacts on one crystal was 0.22 eV off, which is worse than the 0.17 eV of predicting none, though the difference between two semiconductors under one metal did beat that. These compounds, the ordered alloys and interface energies are unchecked. So these values are this method's, and aren't known to be a real contact's.", "properties": {}}, "notes": ["every interface is clean and at 0 K; the search lets the outer 3 to 4 Å of each crystal mix, which for a reactive metal can take up most or all of the contact, as that may be only 11 Å thick", "the search is short and can miss the lowest arrangement, and the barriers have no image lowering or band bending", "the k-mesh is shifted to leave out the zone's centre, so states at a band's very edge aren't sampled; a negative barrier means that the Fermi level lies in the band, and its size is rough", "VASP supplied the band edges' small steps from the k-mesh to the true extrema, and the spin–orbit shift"], "electron_barrier_eV": 0.36, "hole_barrier_eV": 0.18, "hse06_band_gap_eV": 0.54, "interface_energy_J_per_m2": 0.68, "interface_energy_with_no_reservoir_J_per_m2": 2.3, "values_are": "means over the cells", "cells_without_a_result": 0, "barrier_standard_error_eV": 0.1, "barrier_standard_error_is": "from the 0.14 eV by which such a contact's cells usually scatter", "chemical_potentials_against_the_elements_eV": {"Ga": -0.23, "Sb": -0.23, "Mo": -1.29, "Pt": -0.65, "Si": -0.43}, "cells": [{"contact_face": "(010)", "contact_strains_percent": [4.4, -6.1], "area_angstrom2": 112.8, "formula": "Ga49Mo12Pt51Sb42Si60", "electron_barrier_eV": 0.41, "hole_barrier_eV": 0.13, "interface_energy_J_per_m2": 0.63, "k_mesh": [4, 2, 1], "largest_force_eV_per_angstrom": 0.057, "relaxation_settled": true, "thickest_mixed_layer_angstrom": 0.0, "contact_atoms": 123, "contact_atoms_over_3.6_angstrom_from_the_semiconductors": 84, "structure_from_the_learned_potential": {"lattice_angstrom": [[8.672, 0.0, 0.0], [0.0, 13.008, 0.0], [4.26, 5.159, 39.15]], "species": ["Pt", "Pt", "Pt", "Pt", "Pt", "Pt", "Pt", "Pt", "Pt", "Pt", "Pt", "Pt", "Si", "Si", "Si", "Si", "Si", "Si", "Si", "Si", "Si", "Si", "Si", "Si", "Pt", "Pt", "Pt", "Pt", "Pt", "Pt", "Pt", "Pt", "Ga", "Ga", "Ga", "Ga", "Ga", "Ga", "Sb", "Sb", "Sb", "Sb", "Sb", "Sb", "Ga", "Ga", "Ga", "Ga", "Ga", "Ga", "Sb", "Sb", "Sb", "Sb", "Sb", "Sb", "Ga", "Ga", "Ga", "Ga", "Ga", "Ga", "Sb", "Sb", "Sb", "Sb", "Sb", "Sb", "Ga", "Ga", "Ga", "Ga", "Ga", "Ga", "Sb", "Sb", "Sb", "Sb", "Sb", "Sb", "Ga", "Ga", "Ga", "Ga", "Ga", "Ga", "Sb", "Sb", "Sb", "Sb", "Sb", "Sb", "Ga", "Ga", "Ga", "Ga", "Ga", "Ga", "Sb", "Sb", "Sb", "Sb", "Sb", "Sb", "Ga", "Ga", "Ga", "Ga", "Ga", "Ga", "Sb", "Sb", "Sb", "Sb", "Sb", "Sb", "Ga", "Ga", "Ga", "Ga", "Ga", "Ga", "Ga", "Pt", "Pt", "Pt", "Pt", "Pt", "Pt", "Pt", "Si", "Si", "Si", "Si", "Si", "Si", "Si", "Si", "Si", "Si", "Si", "Si", "Pt", "Pt", "Pt", "Pt", "Pt", "Pt", "Pt", "Pt", "Pt", "Pt", "Pt", "Pt", "Si", "Si", "Si", "Si", "Si", "Si", "Si", "Si", "Si", "Si", "Si", "Si", "Pt", "Pt", "Pt", "Pt", "Pt", "Pt", "Mo", "Mo", "Mo", "Mo", "Mo", "Mo", "Si", "Si", "Si", "Si", "Si", "Si", "Si", "Si", "Si", "Si", "Si", "Si", "Mo", "Mo", "Mo", "Mo", "Mo", "Mo", "Pt", "Pt", "Pt", "Pt", "Pt", "Pt", "Si", "Si", "Si", "Si", "Si", "Si", "Si", "Si", "Si", "Si", "Si", "Si"], "cartesian_positions_angstrom": [[5.91, 0.117, -15.983], [0.253, 4.352, -15.958], [6.068, 6.525, -15.945], [0.239, 10.849, -15.877], [3.163, 8.674, -15.784], [3.088, 2.241, -15.744], [4.57, 10.88, -15.369], [1.673, 6.52, -15.385], [1.631, 0.054, -15.337], [4.58, 4.404, -15.326], [7.371, 8.756, -15.325], [7.482, 2.207, -15.277], [6.916, 11.291, -14.593], [1.084, 8.879, -14.58], [3.966, 0.259, -14.465], [4.096, 6.777, -14.437], [7.19, 5.048, -14.376], [1.154, 2.677, -14.276], [6.61, 0.664, -13.675], [0.996, 4.972, -13.52], [6.092, 7.662, -13.507], [3.737, 3.027, -13.441], [3.771, 9.312, -13.377], [1.311, 11.839, -13.268], [8.503, 7.017, -13.271], [6.043, 3.575, -12.991], [0.23, 0.984, -12.944], [6.04, 9.939, -12.82], [3.178, 5.311, -12.782], [3.594, 11.561, -12.736], [0.238, 9.803, -12.584], [4.702, 1.144, -12.382], [2.204, 7.638, -12.214], [7.547, 11.861, -11.957], [2.248, 1.737, -11.554], [7.337, 2.128, -11.396], [6.995, 6.717, -11.322], [2.076, 10.615, -10.996], [2.348, 4.208, -10.371], [6.392, 8.981, -10.154], [6.572, 4.406, -10.193], [6.338, 0.119, -9.936], [2.044, 12.899, -9.696], [2.112, 8.4, -9.686], [0.165, 4.444, -8.676], [4.351, 4.284, -8.615], [8.48, 8.751, -8.432], [4.402, 8.592, -8.417], [8.5, 0.108, -8.306], [4.23, 12.932, -8.275], [4.355, 2.188, -6.922], [4.366, 6.406, -6.933], [4.347, 10.747, -6.849], [0.004, 2.327, -6.924], [-0.027, 6.526, -6.951], [-0.031, 10.891, -6.87], [6.504, 10.84, -5.366], [6.504, 2.168, -5.366], [6.504, 6.504, -5.366], [2.168, 10.84, -5.366], [2.168, 2.168, -5.366], [2.168, 6.504, -5.366], [6.504, 13.008, -3.833], [6.504, 4.336, -3.833], [6.504, 8.672, -3.833], [2.168, 13.008, -3.833], [2.168, 4.336, -3.833], [2.168, 8.672, -3.833], [0.0, 8.672, -2.3], [0.0, 0.0, -2.3], [0.0, 4.336, -2.3], [4.336, 8.672, -2.3], [4.336, 0.0, -2.3], [4.336, 4.336, -2.3], [0.0, 10.84, -0.766], [0.0, 2.168, -0.766], [0.0, 6.504, -0.766], [4.336, 10.84, -0.766], [4.336, 2.168, -0.766], [4.336, 6.504, -0.766], [2.168, 6.504, 0.766], [2.168, 10.84, 0.766], [2.168, 2.168, 0.766], [6.504, 6.504, 0.766], [6.504, 10.84, 0.766], [6.504, 2.168, 0.766], [2.168, 8.672, 2.3], [2.168, 13.008, 2.3], [2.168, 4.336, 2.3], [6.504, 8.672, 2.3], [6.504, 13.008, 2.3], [6.504, 4.336, 2.3], [4.336, 4.336, 3.833], [4.336, 8.672, 3.833], [4.336, 0.0, 3.833], [0.0, 4.336, 3.833], [0.0, 8.672, 3.833], [0.0, 0.0, 3.833], [4.336, 6.504, 5.366], [4.336, 10.84, 5.366], [4.336, 2.168, 5.366], [0.0, 6.504, 5.366], [0.0, 10.84, 5.366], [0.0, 2.168, 5.366], [6.494, 2.012, 6.842], [6.487, 6.608, 6.905], [6.52, 10.805, 6.875], [2.173, 2.211, 6.953], [2.186, 6.555, 6.921], [2.157, 10.868, 6.942], [6.421, 4.249, 8.283], [2.018, 8.69, 8.453], [6.483, 12.911, 8.489], [2.412, 4.384, 8.539], [2.304, 0.075, 8.541], [6.509, 8.731, 8.556], [0.028, 4.882, 9.508], [4.225, 8.871, 9.866], [0.157, 12.682, 10.048], [7.474, 2.15, 10.174], [8.618, 8.44, 10.273], [4.376, 12.759, 10.322], [5.06, 4.033, 10.575], [1.15, 1.903, 10.956], [4.401, 6.512, 11.097], [7.708, 10.756, 11.164], [2.634, 4.318, 11.34], [3.374, 10.677, 11.526], [0.058, 6.241, 11.55], [5.576, 1.774, 11.684], [3.252, 2.015, 12.059], [6.46, 6.139, 12.078], [1.11, 10.214, 12.081], [0.335, 3.876, 12.178], [6.466, 12.518, 12.202], [3.403, 8.36, 12.224], [1.138, 7.776, 13.012], [6.821, 3.312, 13.071], [6.798, 9.693, 13.064], [0.875, 0.931, 13.099], [3.837, 5.502, 13.16], [4.094, 12.122, 13.195], [1.67, 11.708, 13.912], [1.47, 5.258, 13.918], [7.346, 7.419, 13.93], [7.27, 0.931, 13.99], [4.342, 3.137, 13.976], [4.515, 9.544, 13.998], [3.01, 0.913, 14.427], [5.956, 5.188, 14.419], [0.209, 9.529, 14.466], [0.187, 2.985, 14.553], [6.034, 11.641, 14.552], [3.042, 7.355, 14.563], [8.362, 12.1, 15.34], [8.274, 5.618, 15.418], [5.357, 1.33, 15.424], [2.564, 9.936, 15.441], [5.448, 7.772, 15.394], [2.459, 3.492, 15.407], [2.111, 12.494, 16.286], [2.066, 5.968, 16.297], [7.847, 1.624, 16.315], [5.003, 10.304, 16.331], [7.897, 8.155, 16.286], [4.972, 3.827, 16.301], [7.383, 10.592, 16.907], [7.328, 4.097, 16.938], [4.458, 12.773, 16.931], [1.582, 8.423, 16.953], [4.461, 6.264, 16.916], [1.56, 1.927, 16.93], [0.145, 12.768, 17.894], [0.125, 6.273, 17.922], [5.898, 1.947, 17.938], [3.041, 10.607, 17.93], [5.934, 8.432, 17.91], [3.006, 4.118, 17.906], [0.624, 10.226, 18.28], [0.594, 3.729, 18.287], [6.401, 12.393, 18.27], [3.519, 8.063, 18.293], [6.38, 5.894, 18.285], [3.49, 1.56, 18.278], [2.067, 12.398, 19.488], [2.041, 5.905, 19.496], [7.834, 1.554, 19.496], [4.965, 10.224, 19.501], [7.849, 8.064, 19.489], [4.926, 3.723, 19.52], [1.58, 1.941, 19.854], [1.594, 8.436, 19.878], [7.342, 4.114, 19.875], [4.483, 12.783, 19.873], [7.381, 10.599, 19.848], [4.462, 6.279, 19.86], [0.132, 12.765, 20.845], [0.094, 6.294, 20.859], [5.913, 1.927, 20.881], [3.031, 10.596, 20.839], [5.923, 8.419, 20.852], [2.98, 4.125, 20.852], [0.663, 10.295, 21.474], [0.616, 3.79, 21.452], [6.462, 12.477, 21.471], [3.54, 8.124, 21.489], [6.42, 5.995, 21.503], [3.538, 1.662, 21.474], [1.082, 1.281, 22.343], [1.115, 7.77, 22.416], [6.862, 3.453, 22.403], [3.986, 12.14, 22.349], [6.924, 9.918, 22.363], [3.972, 5.62, 22.378]]}, "structure_relaxed_in_r2scan": {"lattice_angstrom": [[8.672, 0.0, 0.0], [0.0, 13.008, 0.0], [4.246, 5.219, 39.148]], "species": ["Pt", "Pt", "Pt", "Pt", "Pt", "Pt", "Pt", "Pt", "Pt", "Pt", "Pt", "Pt", "Si", "Si", "Si", "Si", "Si", "Si", "Si", "Si", "Si", "Si", "Si", "Si", "Pt", "Pt", "Pt", "Pt", "Pt", "Pt", "Pt", "Pt", "Ga", "Ga", "Ga", "Ga", "Ga", "Ga", "Sb", "Sb", "Sb", "Sb", "Sb", "Sb", "Ga", "Ga", "Ga", "Ga", "Ga", "Ga", "Sb", "Sb", "Sb", "Sb", "Sb", "Sb", "Ga", "Ga", "Ga", "Ga", "Ga", "Ga", "Sb", "Sb", "Sb", "Sb", "Sb", "Sb", "Ga", "Ga", "Ga", "Ga", "Ga", "Ga", "Sb", "Sb", "Sb", "Sb", "Sb", "Sb", "Ga", "Ga", "Ga", "Ga", "Ga", "Ga", "Sb", "Sb", "Sb", "Sb", "Sb", "Sb", "Ga", "Ga", "Ga", "Ga", "Ga", "Ga", "Sb", "Sb", "Sb", "Sb", "Sb", "Sb", "Ga", "Ga", "Ga", "Ga", "Ga", "Ga", "Sb", "Sb", "Sb", "Sb", "Sb", "Sb", "Ga", "Ga", "Ga", "Ga", "Ga", "Ga", "Ga", "Pt", "Pt", "Pt", "Pt", "Pt", "Pt", "Pt", "Si", "Si", "Si", "Si", "Si", "Si", "Si", "Si", "Si", "Si", "Si", "Si", "Pt", "Pt", "Pt", "Pt", "Pt", "Pt", "Pt", "Pt", "Pt", "Pt", "Pt", "Pt", "Si", "Si", "Si", "Si", "Si", "Si", "Si", "Si", "Si", "Si", "Si", "Si", "Pt", "Pt", "Pt", "Pt", "Pt", "Pt", "Mo", "Mo", "Mo", "Mo", "Mo", "Mo", "Si", "Si", "Si", "Si", "Si", "Si", "Si", "Si", "Si", "Si", "Si", "Si", "Mo", "Mo", "Mo", "Mo", "Mo", "Mo", "Pt", "Pt", "Pt", "Pt", "Pt", "Pt", "Si", "Si", "Si", "Si", "Si", "Si", "Si", "Si", "Si", "Si", "Si", "Si"], "cartesian_positions_angstrom": [[5.95, 0.044, -15.952], [0.208, 4.36, -16.03], [6.019, 6.464, -15.987], [0.216, 10.805, -15.904], [3.086, 8.68, -15.805], [3.085, 2.18, -15.754], [4.594, 10.819, -15.369], [1.669, 6.48, -15.386], [1.657, -0.035, -15.336], [4.581, 4.333, -15.289], [7.395, 8.657, -15.389], [7.508, 2.164, -15.365], [6.938, 11.243, -14.614], [1.038, 8.91, -14.537], [3.996, 0.259, -14.492], [4.071, 6.766, -14.457], [7.174, 5.037, -14.422], [1.138, 2.659, -14.401], [6.619, 0.762, -13.637], [0.928, 4.929, -13.584], [6.107, 7.623, -13.57], [3.902, 3.101, -13.313], [3.75, 9.298, -13.393], [1.306, 11.85, -13.21], [8.512, 7.043, -13.263], [6.27, 3.41, -13.045], [0.262, 0.998, -12.979], [6.05, 9.898, -12.884], [3.086, 5.333, -12.806], [3.582, 11.548, -12.821], [0.289, 9.807, -12.47], [4.679, 1.117, -12.398], [2.23, 7.666, -12.181], [7.523, 11.876, -12.034], [2.254, 1.728, -11.552], [7.451, 2.037, -11.275], [7.098, 6.7, -11.278], [2.202, 10.783, -10.924], [2.321, 4.205, -10.384], [6.363, 8.96, -10.197], [6.568, 4.371, -10.252], [6.385, 0.028, -9.913], [2.016, 13.002, -9.594], [2.126, 8.507, -9.704], [0.158, 4.466, -8.693], [4.352, 4.28, -8.649], [8.477, 8.772, -8.462], [4.412, 8.596, -8.397], [8.482, 0.116, -8.228], [4.254, 12.939, -8.267], [4.361, 2.203, -6.925], [4.371, 6.393, -6.944], [4.349, 10.749, -6.844], [-0.003, 2.365, -6.909], [-0.042, 6.545, -6.965], [-0.031, 10.879, -6.857], [6.504, 10.84, -5.366], [6.504, 2.168, -5.366], [6.504, 6.504, -5.366], [2.168, 10.84, -5.366], [2.168, 2.168, -5.366], [2.168, 6.504, -5.366], [6.504, 13.008, -3.833], [6.504, 4.336, -3.833], [6.504, 8.672, -3.833], [2.168, 13.008, -3.833], [2.168, 4.336, -3.833], [2.168, 8.672, -3.833], [0.0, 8.672, -2.3], [0.0, 0.0, -2.3], [0.0, 4.336, -2.3], [4.336, 8.672, -2.3], [4.336, 0.0, -2.3], [4.336, 4.336, -2.3], [0.0, 10.84, -0.766], [0.0, 2.168, -0.766], [0.0, 6.504, -0.766], [4.336, 10.84, -0.766], [4.336, 2.168, -0.766], [4.336, 6.504, -0.766], [2.168, 6.504, 0.766], [2.168, 10.84, 0.766], [2.168, 2.168, 0.766], [6.504, 6.504, 0.766], [6.504, 10.84, 0.766], [6.504, 2.168, 0.766], [2.168, 8.672, 2.3], [2.168, 13.008, 2.3], [2.168, 4.336, 2.3], [6.504, 8.672, 2.3], [6.504, 13.008, 2.3], [6.504, 4.336, 2.3], [4.336, 4.336, 3.833], [4.336, 8.672, 3.833], [4.336, 0.0, 3.833], [0.0, 4.336, 3.833], [0.0, 8.672, 3.833], [0.0, 0.0, 3.833], [4.336, 6.504, 5.366], [4.336, 10.84, 5.366], [4.336, 2.168, 5.366], [0.0, 6.504, 5.366], [0.0, 10.84, 5.366], [0.0, 2.168, 5.366], [6.479, 2.03, 6.868], [6.492, 6.63, 6.891], [6.522, 10.801, 6.87], [2.184, 2.164, 6.957], [2.194, 6.522, 6.934], [2.168, 10.85, 6.937], [6.395, 4.316, 8.262], [1.984, 8.659, 8.435], [6.483, 12.897, 8.473], [2.359, 4.34, 8.562], [2.316, 0.026, 8.519], [6.491, 8.732, 8.559], [-0.003, 4.831, 9.568], [4.186, 8.952, 9.865], [0.182, 12.693, 10.054], [7.464, 2.06, 10.196], [8.607, 8.459, 10.245], [4.395, 12.724, 10.297], [5.014, 4.004, 10.51], [1.118, 1.935, 11.014], [4.404, 6.499, 11.092], [7.72, 10.781, 11.182], [2.617, 4.32, 11.391], [3.408, 10.686, 11.556], [0.054, 6.293, 11.551], [5.554, 1.805, 11.688], [3.227, 2.004, 12.1], [6.463, 6.288, 12.066], [1.106, 10.256, 12.072], [0.279, 3.916, 12.191], [6.505, 12.541, 12.21], [3.403, 8.355, 12.216], [1.126, 7.815, 13.049], [6.828, 3.292, 13.108], [6.767, 9.689, 13.049], [0.869, 0.896, 13.102], [3.851, 5.5, 13.175], [4.052, 12.129, 13.265], [1.666, 11.701, 13.902], [1.465, 5.24, 13.905], [7.343, 7.427, 13.952], [7.27, 0.917, 13.994], [4.343, 3.128, 13.988], [4.498, 9.535, 14.013], [2.995, 0.914, 14.483], [5.962, 5.187, 14.408], [0.17, 9.554, 14.511], [0.192, 2.968, 14.59], [6.015, 11.638, 14.546], [3.046, 7.332, 14.561], [8.36, 12.095, 15.338], [8.283, 5.626, 15.413], [5.362, 1.346, 15.447], [2.556, 9.95, 15.447], [5.445, 7.795, 15.404], [2.456, 3.494, 15.413], [2.104, 12.5, 16.305], [2.078, 5.972, 16.307], [7.849, 1.636, 16.338], [4.994, 10.313, 16.347], [7.902, 8.166, 16.315], [4.963, 3.855, 16.311], [7.374, 10.586, 16.897], [7.323, 4.093, 16.922], [4.456, 12.766, 16.92], [1.582, 8.412, 16.938], [4.461, 6.26, 16.903], [1.558, 1.92, 16.934], [0.133, 12.761, 17.909], [0.125, 6.254, 17.939], [5.892, 1.936, 17.958], [3.023, 10.603, 17.939], [5.924, 8.424, 17.93], [2.995, 4.112, 17.926], [0.611, 10.22, 18.27], [0.584, 3.72, 18.278], [6.39, 12.387, 18.253], [3.514, 8.065, 18.285], [6.384, 5.888, 18.273], [3.486, 1.559, 18.269], [2.058, 12.402, 19.484], [2.044, 5.905, 19.506], [7.823, 1.554, 19.497], [4.953, 10.224, 19.506], [7.833, 8.045, 19.501], [4.93, 3.722, 19.52], [1.568, 1.93, 19.84], [1.569, 8.426, 19.851], [7.344, 4.1, 19.863], [4.475, 12.773, 19.856], [7.366, 10.59, 19.835], [4.47, 6.265, 19.844], [0.114, 12.765, 20.839], [0.102, 6.279, 20.884], [5.904, 1.924, 20.889], [3.001, 10.596, 20.824], [5.916, 8.425, 20.86], [2.986, 4.115, 20.858], [0.644, 10.307, 21.442], [0.634, 3.811, 21.442], [6.461, 12.503, 21.455], [3.533, 8.146, 21.43], [6.432, 6.012, 21.498], [3.532, 1.676, 21.437], [1.064, 1.293, 22.333], [1.096, 7.799, 22.409], [6.864, 3.449, 22.412], [3.971, 12.122, 22.327], [6.912, 9.927, 22.384], [3.992, 5.626, 22.362]]}}, {"contact_face": "(010)", "contact_strains_percent": [4.3, -6.0], "area_angstrom2": 94.0, "formula": "Ga38Mo10Pt36Sb39Si41", "electron_barrier_eV": 0.31, "hole_barrier_eV": 0.23, "interface_energy_J_per_m2": 0.73, "rough_electron_barriers_at_the_semiconductors_upper_and_lower_faces_from_the_field_in_its_middle_eV": [0.4, 0.21], "k_mesh": [4, 2, 1], "largest_force_eV_per_angstrom": 0.046, "relaxation_settled": true, "thickest_mixed_layer_angstrom": 0.0, "contact_atoms": 87, "contact_atoms_over_3.6_angstrom_from_the_semiconductors": 56, "structure_from_the_learned_potential": {"lattice_angstrom": [[4.336, 4.336, 0.0], [-13.008, 8.672, 0.0], [5.416, -2.099, 37.028]], "species": ["Pt", "Pt", "Pt", "Pt", "Pt", "Si", "Si", "Si", "Si", "Si", "Si", "Si", "Si", "Si", "Si", "Pt", "Pt", "Pt", "Pt", "Pt", "Pt", "Pt", "Pt", "Pt", "Pt", "Si", "Ga", "Ga", "Ga", "Ga", "Sb", "Sb", "Sb", "Sb", "Sb", "Ga", "Ga", "Ga", "Ga", "Ga", "Sb", "Sb", "Sb", "Sb", "Sb", "Ga", "Ga", "Ga", "Ga", "Ga", "Sb", "Sb", "Sb", "Sb", "Sb", "Ga", "Ga", "Ga", "Ga", "Ga", "Sb", "Sb", "Sb", "Sb", "Sb", "Ga", "Ga", "Ga", "Ga", "Ga", "Sb", "Sb", "Sb", "Sb", "Sb", "Ga", "Ga", "Ga", "Ga", "Ga", "Sb", "Sb", "Sb", "Sb", "Sb", "Ga", "Ga", "Ga", "Ga", "Ga", "Sb", "Sb", "Sb", "Sb", "Sb", "Sb", "Ga", "Ga", "Ga", "Sb", "Ga", "Sb", "Sb", "Pt", "Pt", "Pt", "Pt", "Pt", "Pt", "Si", "Si", "Si", "Si", "Si", "Si", "Si", "Si", "Si", "Si", "Pt", "Pt", "Pt", "Pt", "Pt", "Pt", "Pt", "Pt", "Pt", "Pt", "Si", "Si", "Si", "Si", "Si", "Si", "Si", "Si", "Si", "Si", "Pt", "Pt", "Pt", "Pt", "Pt", "Mo", "Mo", "Mo", "Mo", "Mo", "Si", "Si", "Si", "Si", "Si", "Si", "Si", "Si", "Si", "Si", "Mo", "Mo", "Mo", "Mo", "Mo"], "cartesian_positions_angstrom": [[-12.246, 8.51, -15.5], [-5.257, 6.797, -15.502], [-8.809, 7.681, -15.463], [1.616, 5.08, -15.475], [-1.816, 5.942, -15.456], [-7.286, 5.571, -14.816], [-3.818, 4.732, -14.792], [-0.371, 3.838, -14.78], [-9.909, 11.572, -14.774], [-6.446, 10.744, -14.731], [0.976, 1.614, -13.968], [-1.535, 7.73, -13.928], [-4.963, 8.562, -13.907], [-2.412, 2.469, -13.838], [-8.542, 9.418, -13.825], [-6.984, 7.326, -13.237], [3.431, 4.607, -13.158], [-3.555, 6.455, -13.091], [-0.059, 5.555, -13.078], [-10.521, 8.169, -13.052], [-3.972, 3.833, -12.568], [-0.439, 2.887, -12.526], [-3.037, 9.042, -12.519], [-6.583, 9.85, -12.418], [-10.34, 10.792, -12.359], [1.511, 4.253, -11.842], [-8.855, 6.757, -11.716], [-8.138, 11.723, -11.585], [-5.45, 6.253, -11.497], [-1.778, 6.162, -11.369], [-10.76, 9.156, -10.248], [-2.102, 3.683, -10.17], [-6.391, 8.466, -10.125], [-2.114, 8.443, -9.949], [2.025, 5.074, -9.529], [-8.624, 8.603, -8.613], [-12.95, 8.72, -8.542], [-4.201, 4.278, -8.481], [-4.314, 8.672, -8.423], [-0.19, 4.309, -8.32], [0.028, 2.135, -6.858], [-8.675, 6.521, -6.928], [-8.644, 10.825, -7.02], [-0.054, 6.511, -6.848], [-4.315, 6.467, -6.929], [-6.504, 10.84, -5.366], [-2.168, 6.504, -5.366], [-6.504, 6.504, -5.366], [2.168, 2.168, -5.366], [-2.168, 2.168, -5.366], [-10.84, 8.672, -3.833], [-2.168, 8.672, -3.833], [-6.504, 8.672, -3.833], [2.168, 4.336, -3.833], [-2.168, 4.336, -3.833], [-4.336, 8.672, -2.3], [0.0, 4.336, -2.3], [-4.336, 4.336, -2.3], [-8.672, 8.672, -2.3], [4.336, 4.336, -2.3], [-8.672, 6.504, -0.766], [0.0, 6.504, -0.766], [-4.336, 6.504, -0.766], [-8.672, 10.84, -0.766], [0.0, 2.168, -0.766], [-2.168, 6.504, 0.766], [2.168, 2.168, 0.766], [-2.168, 2.168, 0.766], [-6.504, 6.504, 0.766], [-6.504, 10.84, 0.766], [-2.168, 8.672, 2.3], [2.168, 4.336, 2.3], [-2.168, 4.336, 2.3], [-6.504, 8.672, 2.3], [-10.84, 8.672, 2.3], [0.0, 4.336, 3.833], [-8.672, 8.672, 3.833], [4.336, 4.336, 3.833], [-4.336, 4.336, 3.833], [-4.336, 8.672, 3.833], [0.0, 6.504, 5.366], [-8.672, 10.84, 5.366], [0.0, 2.168, 5.366], [-4.336, 6.504, 5.366], [-8.672, 6.504, 5.366], [2.127, 2.074, 6.902], [-6.556, 6.478, 7.014], [-6.442, 10.855, 6.953], [-2.151, 2.051, 6.85], [-2.183, 6.564, 6.883], [-1.65, 4.325, 8.174], [2.08, 4.294, 8.408], [-10.826, 8.666, 8.546], [-6.142, 8.67, 8.59], [-2.542, 8.585, 8.645], [-4.158, 4.519, 9.528], [-8.429, 9.596, 9.599], [-8.751, 12.065, 9.86], [-4.992, 6.898, 10.73], [-1.494, 5.864, 10.729], [1.922, 5.246, 10.915], [0.268, 2.134, 11.235], [-9.244, 7.374, 11.397], [-2.909, 8.002, 11.562], [-6.591, 9.289, 11.582], [-3.811, 3.024, 11.701], [3.742, 3.977, 12.266], [-6.836, 6.4, 12.322], [0.025, 4.612, 12.462], [-4.448, 9.374, 12.819], [-8.137, 10.565, 12.833], [-5.341, 4.449, 12.884], [-1.955, 3.546, 12.984], [2.166, 2.376, 12.986], [-9.96, 8.811, 13.589], [-3.066, 7.066, 13.754], [-6.562, 8.228, 13.787], [-0.409, 1.299, 13.939], [0.378, 6.419, 13.965], [1.91, 4.275, 14.622], [-7.607, 12.118, 14.614], [-5.088, 6.024, 14.642], [-8.538, 6.857, 14.655], [-1.681, 5.187, 14.714], [-4.588, 8.592, 15.166], [-8.1, 9.483, 15.177], [-1.212, 7.779, 15.243], [-2.006, 2.555, 15.283], [1.491, 1.695, 15.301], [-6.126, 10.839, 16.098], [-6.993, 5.614, 16.143], [-9.531, 11.701, 16.126], [-0.006, 3.896, 16.125], [-3.569, 4.795, 16.162], [-8.387, 7.807, 16.98], [-4.931, 6.949, 17.002], [-11.831, 8.664, 17.007], [2.045, 5.184, 17.015], [-1.457, 6.08, 17.044], [-6.375, 9.042, 17.614], [-2.922, 8.17, 17.666], [-9.825, 9.909, 17.64], [-0.308, 2.112, 17.654], [-3.787, 2.983, 17.653], [-10.258, 7.309, 18.605], [-6.81, 6.453, 18.616], [3.625, 3.848, 18.625], [0.155, 4.716, 18.614], [-3.341, 5.584, 18.638], [-4.49, 9.46, 19.02], [-5.36, 4.26, 19.044], [-7.941, 10.328, 19.019], [1.607, 2.521, 19.014], [-1.879, 3.4, 19.023], [-8.395, 7.724, 20.211], [-4.928, 6.869, 20.194], [-11.842, 8.603, 20.204], [2.046, 5.144, 20.184], [-1.458, 5.99, 20.234], [-9.82, 9.919, 20.6], [-6.37, 9.046, 20.591], [-0.269, 2.115, 20.588], [-3.763, 2.983, 20.602], [-2.907, 8.167, 20.626]]}, "structure_relaxed_in_r2scan": {"lattice_angstrom": [[4.336, 4.336, 0.0], [-13.008, 8.672, 0.0], [5.436, -2.133, 36.972]], "species": ["Pt", "Pt", "Pt", "Pt", "Pt", "Si", "Si", "Si", "Si", "Si", "Si", "Si", "Si", "Si", "Si", "Pt", "Pt", "Pt", "Pt", "Pt", "Pt", "Pt", "Pt", "Pt", "Pt", "Si", "Ga", "Ga", "Ga", "Ga", "Sb", "Sb", "Sb", "Sb", "Sb", "Ga", "Ga", "Ga", "Ga", "Ga", "Sb", "Sb", "Sb", "Sb", "Sb", "Ga", "Ga", "Ga", "Ga", "Ga", "Sb", "Sb", "Sb", "Sb", "Sb", "Ga", "Ga", "Ga", "Ga", "Ga", "Sb", "Sb", "Sb", "Sb", "Sb", "Ga", "Ga", "Ga", "Ga", "Ga", "Sb", "Sb", "Sb", "Sb", "Sb", "Ga", "Ga", "Ga", "Ga", "Ga", "Sb", "Sb", "Sb", "Sb", "Sb", "Ga", "Ga", "Ga", "Ga", "Ga", "Sb", "Sb", "Sb", "Sb", "Sb", "Sb", "Ga", "Ga", "Ga", "Sb", "Ga", "Sb", "Sb", "Pt", "Pt", "Pt", "Pt", "Pt", "Pt", "Si", "Si", "Si", "Si", "Si", "Si", "Si", "Si", "Si", "Si", "Pt", "Pt", "Pt", "Pt", "Pt", "Pt", "Pt", "Pt", "Pt", "Pt", "Si", "Si", "Si", "Si", "Si", "Si", "Si", "Si", "Si", "Si", "Pt", "Pt", "Pt", "Pt", "Pt", "Mo", "Mo", "Mo", "Mo", "Mo", "Si", "Si", "Si", "Si", "Si", "Si", "Si", "Si", "Si", "Si", "Mo", "Mo", "Mo", "Mo", "Mo"], "cartesian_positions_angstrom": [[-12.268, 8.52, -15.456], [-5.293, 6.817, -15.473], [-8.85, 7.695, -15.431], [1.598, 5.087, -15.454], [-1.84, 5.962, -15.436], [-7.318, 5.601, -14.792], [-3.853, 4.783, -14.792], [-0.425, 3.889, -14.779], [-9.951, 11.615, -14.769], [-6.488, 10.794, -14.681], [0.938, 1.646, -13.956], [-1.524, 7.736, -13.876], [-4.969, 8.562, -13.855], [-2.427, 2.462, -13.821], [-8.541, 9.418, -13.791], [-7.047, 7.378, -13.25], [3.403, 4.648, -13.154], [-3.59, 6.523, -13.114], [-0.123, 5.622, -13.081], [-10.511, 8.208, -12.944], [-3.919, 3.888, -12.564], [-0.466, 2.929, -12.528], [-3.01, 9.082, -12.455], [-6.571, 9.868, -12.36], [-10.403, 10.847, -12.363], [1.458, 4.329, -11.87], [-8.851, 6.739, -11.69], [-8.199, 11.706, -11.634], [-5.496, 6.328, -11.521], [-1.886, 6.1, -11.384], [-10.659, 9.197, -10.281], [-2.102, 3.548, -10.072], [-6.321, 8.473, -10.057], [-2.144, 8.344, -9.929], [2.071, 5.01, -9.515], [-8.565, 8.592, -8.613], [-12.85, 8.699, -8.575], [-4.246, 4.257, -8.481], [-4.296, 8.667, -8.37], [-0.166, 4.3, -8.298], [0.043, 2.109, -6.866], [-8.668, 6.532, -6.916], [-8.636, 10.813, -7.024], [-0.056, 6.503, -6.839], [-4.317, 6.451, -6.918], [-6.504, 10.84, -5.366], [-2.168, 6.504, -5.366], [-6.504, 6.504, -5.366], [2.168, 2.168, -5.366], [-2.168, 2.168, -5.366], [-10.84, 8.672, -3.833], [-2.168, 8.672, -3.833], [-6.504, 8.672, -3.833], [2.168, 4.336, -3.833], [-2.168, 4.336, -3.833], [-4.336, 8.672, -2.3], [0.0, 4.336, -2.3], [-4.336, 4.336, -2.3], [-8.672, 8.672, -2.3], [4.336, 4.336, -2.3], [-8.672, 6.504, -0.766], [0.0, 6.504, -0.766], [-4.336, 6.504, -0.766], [-8.672, 10.84, -0.766], [0.0, 2.168, -0.766], [-2.168, 6.504, 0.766], [2.168, 2.168, 0.766], [-2.168, 2.168, 0.766], [-6.504, 6.504, 0.766], [-6.504, 10.84, 0.766], [-2.168, 8.672, 2.3], [2.168, 4.336, 2.3], [-2.168, 4.336, 2.3], [-6.504, 8.672, 2.3], [-10.84, 8.672, 2.3], [0.0, 4.336, 3.833], [-8.672, 8.672, 3.833], [4.336, 4.336, 3.833], [-4.336, 4.336, 3.833], [-4.336, 8.672, 3.833], [0.0, 6.504, 5.366], [-8.672, 10.84, 5.366], [0.0, 2.168, 5.366], [-4.336, 6.504, 5.366], [-8.672, 6.504, 5.366], [2.128, 2.084, 6.911], [-6.559, 6.507, 7.016], [-6.454, 10.868, 6.952], [-2.138, 2.055, 6.855], [-2.191, 6.607, 6.88], [-1.7, 4.37, 8.18], [2.186, 4.296, 8.419], [-10.732, 8.679, 8.584], [-6.02, 8.664, 8.561], [-2.638, 8.614, 8.626], [-4.221, 4.48, 9.514], [-8.318, 9.634, 9.582], [-8.663, 12.08, 9.845], [-4.965, 6.897, 10.722], [-1.578, 5.785, 10.779], [1.866, 5.213, 10.916], [0.278, 2.125, 11.217], [-9.185, 7.395, 11.379], [-2.869, 8.017, 11.54], [-6.488, 9.28, 11.637], [-3.861, 2.976, 11.679], [3.729, 3.979, 12.239], [-6.797, 6.432, 12.346], [-0.019, 4.572, 12.475], [-4.385, 9.388, 12.804], [-8.069, 10.599, 12.772], [-5.329, 4.464, 12.865], [-2.016, 3.539, 12.963], [2.155, 2.365, 12.952], [-9.952, 8.828, 13.585], [-3.078, 7.09, 13.749], [-6.565, 8.245, 13.825], [-0.418, 1.242, 13.974], [0.324, 6.412, 13.964], [1.888, 4.258, 14.596], [-7.618, 12.111, 14.605], [-5.042, 5.991, 14.64], [-8.535, 6.856, 14.642], [-1.725, 5.167, 14.702], [-4.59, 8.59, 15.143], [-8.105, 9.476, 15.179], [-1.242, 7.763, 15.255], [-2.026, 2.535, 15.245], [1.493, 1.689, 15.288], [-6.13, 10.851, 16.075], [-6.982, 5.617, 16.113], [-9.548, 11.706, 16.106], [-0.023, 3.875, 16.1], [-3.58, 4.784, 16.173], [-8.405, 7.833, 16.982], [-4.94, 6.96, 17.005], [-11.855, 8.677, 17.0], [2.017, 5.186, 17.007], [-1.481, 6.093, 17.05], [-6.362, 9.028, 17.578], [-2.928, 8.161, 17.636], [-9.832, 9.893, 17.602], [-0.324, 2.094, 17.63], [-3.781, 2.952, 17.627], [-10.272, 7.295, 18.584], [-6.818, 6.438, 18.596], [3.607, 3.82, 18.611], [0.138, 4.688, 18.601], [-3.363, 5.566, 18.629], [-4.498, 9.46, 19.005], [-5.37, 4.239, 19.021], [-7.953, 10.315, 18.982], [1.584, 2.505, 18.992], [-1.894, 3.398, 19.009], [-8.404, 7.708, 20.186], [-4.944, 6.849, 20.179], [-11.852, 8.582, 20.174], [2.028, 5.126, 20.163], [-1.473, 5.97, 20.23], [-9.833, 9.897, 20.554], [-6.386, 9.019, 20.557], [-0.288, 2.091, 20.571], [-3.767, 2.96, 20.586], [-2.916, 8.143, 20.602]]}}], "notes_on_the_results": {"notes": ["the search could add or remove atoms at the chemical potentials given, as if from a reservoir, and the interface energy includes what that gained; had the two crystals been their only source, with pure elements left over, the same cells would give 2.30 J/m², or less if those elements reacted in turn", "the calculated gap is 0.2 to 0.4 eV narrower than the measured one"]}, "run_times": ["structure search with the learned potential PET-MAD, 4 runs (164 to 224 atoms): 1,126 to 1,661 s each on 16 vCPUs (AMD EPYC).", "r²SCAN relaxation in our DFT code (214 atoms): 447 s on 60 vCPUs (AMD EPYC).", "r²SCAN single point in our DFT code (214 atoms): 482 s on 60 vCPUs (AMD EPYC).", "r²SCAN relaxation in our DFT code (164 atoms): 558 s on 16 vCPUs (Intel Xeon).", "r²SCAN single point in our DFT code (164 atoms): 239 s on 16 vCPUs (AMD EPYC)."]}